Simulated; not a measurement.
{"series": "on hydroxylated hexagonal La₂O₃(0001), with 10.0 OH per nm²: first AlL₃ binds at O–H and loses L as HL; and in this step H₂O replaces the grafted group's L with OH, releasing HL", "what_changes": "the ligand L", "about": "These values are gathered from the members' own records, and the series may have further members that aren't given here. A pair of members is compared in the methods that have both. The methods disagree on it if two put it in opposite orders, each by more than any stated margin, and it's otherwise too close to tell if one is within that margin. Signs are counted likewise. A percentage is null where the mean size is within the margin. Agreement between methods doesn't show that they're right.", "quantities": [{"quantity": "the adsorption energy, in eV", "methods_and_checks": ["Plane-wave PAW DFT on slabs in the DFT code, with no zero-point terms. A learned potential proposed the structures, r²SCAN+rVV10 converged them, and any other method is a single point on those. This sort of step missed our check against measurements. Against 4 measured apparent activation energies, of silanes with silica's OH and of water with Al–CH₃, with zero-point terms added, r²SCAN+rVV10 was off by 0.27 eV on average (31% of their mean size), and too low in 2. On the same structures the error was 0.26 eV (30%) in HSE06-D3(BJ), 0.28 eV (33%) in rev-vdW-DF2, 0.48 eV (56%) in RPBE. Of 5 differences over 0.3 eV between those cases, r²SCAN+rVV10 had the right sign in 3, and was off by 0.45 eV (55%) on average. One reference was measured in supercritical CO₂, and one is our slope through two measured rates. No barrier of a metal precursor, or on a nitride, was checked. As a rough test of energies, one molecule's ligand exchanges in r²SCAN+rVV10 released this share of a whole cycle's measured heat, which includes the film's condensation: 72% for Al₂O₃. RPBE has no dispersion term, so can put a state that dispersion binds, as it does a large adsorbed molecule, far too high. The methods' agreement is therefore also counted without it."], "members": [{"member": "Cl", "note": "Its own record lists a doubt.", "r²SCAN+rVV10": -0.9, "HSE06-D3(BJ)": -0.84, "rev-vdW-DF2": -0.77, "RPBE": -0.27, "ωB97M-V": -0.82}, {"member": "Et", "note": "Its own record lists a doubt. In its adsorbed state a bond of the surface's own has already changed. Its path starts with one bond already parted, for which no saddle was located.", "r²SCAN+rVV10": -0.81, "HSE06-D3(BJ)": -0.73, "rev-vdW-DF2": -0.7, "RPBE": -0.22, "ωB97M-V": -0.73}, {"member": "Me", "note": "Its own record lists a doubt. In its adsorbed state a bond of the surface's own has already changed.", "r²SCAN+rVV10": -1.06, "HSE06-D3(BJ)": -1.03, "rev-vdW-DF2": -0.92, "RPBE": -0.38, "ωB97M-V": -0.96}], "agreement": {"margin": 0.03, "all methods but RPBE": {"on_each_member's_sign": {"agree": 3, "disagree": 0}, "on_each_pair's_order": {"agree": 3, "disagree": 0}}, "all methods": {"on_each_member's_sign": {"agree": 3, "disagree": 0}, "on_each_pair's_order": {"agree": 3, "disagree": 0}}, "HSE06-D3(BJ) against r²SCAN+rVV10": {"on_each_member's_sign": {"agree": 3, "disagree": 0}, "on_each_pair's_order": {"agree": 3, "disagree": 0}, "mean_difference": 0.0567, "mean_absolute_difference_as_percent_of_the_mean_size": 6.1, "mean_absolute_difference_in_changes_between_members_as_percent_of_their_mean_size": 20.0}, "rev-vdW-DF2 against r²SCAN+rVV10": {"on_each_member's_sign": {"agree": 3, "disagree": 0}, "on_each_pair's_order": {"agree": 3, "disagree": 0}, "mean_difference": 0.127, "mean_absolute_difference_as_percent_of_the_mean_size": 13.7, "mean_absolute_difference_in_changes_between_members_as_percent_of_their_mean_size": 12.0}, "ωB97M-V against r²SCAN+rVV10": {"on_each_member's_sign": {"agree": 3, "disagree": 0}, "on_each_pair's_order": {"agree": 3, "disagree": 0}, "mean_difference": 0.0867, "mean_absolute_difference_as_percent_of_the_mean_size": 9.4, "mean_absolute_difference_in_changes_between_members_as_percent_of_their_mean_size": 8.0}, "RPBE against r²SCAN+rVV10": {"on_each_member's_sign": {"agree": 3, "disagree": 0}, "on_each_pair's_order": {"agree": 3, "disagree": 0}, "mean_difference": 0.633, "mean_absolute_difference_as_percent_of_the_mean_size": 68.6, "mean_absolute_difference_in_changes_between_members_as_percent_of_their_mean_size": 36.0}}}, {"quantity": "the reaction energy, in eV", "methods_and_checks": ["Plane-wave PAW DFT on slabs in the DFT code, with no zero-point terms. A learned potential proposed the structures, r²SCAN+rVV10 converged them, and any other method is a single point on those. This sort of step missed our check against measurements. Against 4 measured apparent activation energies, of silanes with silica's OH and of water with Al–CH₃, with zero-point terms added, r²SCAN+rVV10 was off by 0.27 eV on average (31% of their mean size), and too low in 2. On the same structures the error was 0.26 eV (30%) in HSE06-D3(BJ), 0.28 eV (33%) in rev-vdW-DF2, 0.48 eV (56%) in RPBE. Of 5 differences over 0.3 eV between those cases, r²SCAN+rVV10 had the right sign in 3, and was off by 0.45 eV (55%) on average. One reference was measured in supercritical CO₂, and one is our slope through two measured rates. No barrier of a metal precursor, or on a nitride, was checked. As a rough test of energies, one molecule's ligand exchanges in r²SCAN+rVV10 released this share of a whole cycle's measured heat, which includes the film's condensation: 72% for Al₂O₃. RPBE has no dispersion term, so can put a state that dispersion binds, as it does a large adsorbed molecule, far too high. The methods' agreement is therefore also counted without it."], "members": [{"member": "Cl", "note": "Its own record lists a doubt.", "r²SCAN+rVV10": 0.43, "HSE06-D3(BJ)": 0.53, "rev-vdW-DF2": 0.39, "RPBE": 0.41, "ωB97M-V": 0.43}, {"member": "Et", "note": "Its own record lists a doubt.", "r²SCAN+rVV10": -2.02, "HSE06-D3(BJ)": -1.84, "rev-vdW-DF2": -1.93, "RPBE": -2.11, "ωB97M-V": -1.95}, {"member": "Me", "note": "Its own record lists a doubt.", "r²SCAN+rVV10": -1.98, "HSE06-D3(BJ)": -1.82, "rev-vdW-DF2": -1.89, "RPBE": -1.84, "ωB97M-V": -1.92}], "agreement": {"margin": 0.03, "all methods but RPBE": {"on_each_member's_sign": {"agree": 3, "disagree": 0}, "on_each_pair's_order": {"agree": 2, "disagree": 0, "too_close_to_tell": 1}}, "all methods": {"on_each_member's_sign": {"agree": 3, "disagree": 0}, "on_each_pair's_order": {"agree": 2, "disagree": 0, "too_close_to_tell": 1}}, "HSE06-D3(BJ) against r²SCAN+rVV10": {"on_each_member's_sign": {"agree": 3, "disagree": 0}, "on_each_pair's_order": {"agree": 2, "disagree": 0, "too_close_to_tell": 1}, "mean_difference": 0.147, "mean_absolute_difference_as_percent_of_the_mean_size": 9.9, "mean_absolute_difference_in_changes_between_members_as_percent_of_their_mean_size": 3.3}, "rev-vdW-DF2 against r²SCAN+rVV10": {"on_each_member's_sign": {"agree": 3, "disagree": 0}, "on_each_pair's_order": {"agree": 3, "disagree": 0}, "mean_difference": 0.0467, "mean_absolute_difference_as_percent_of_the_mean_size": 5.0, "mean_absolute_difference_in_changes_between_members_as_percent_of_their_mean_size": 5.3}, "ωB97M-V against r²SCAN+rVV10": {"on_each_member's_sign": {"agree": 3, "disagree": 0}, "on_each_pair's_order": {"agree": 2, "disagree": 0, "too_close_to_tell": 1}, "mean_difference": 0.0433, "mean_absolute_difference_as_percent_of_the_mean_size": 2.9, "mean_absolute_difference_in_changes_between_members_as_percent_of_their_mean_size": 2.9}, "RPBE against r²SCAN+rVV10": {"on_each_member's_sign": {"agree": 3, "disagree": 0}, "on_each_pair's_order": {"agree": 3, "disagree": 0}, "mean_difference": 0.01, "mean_absolute_difference_as_percent_of_the_mean_size": 5.6, "mean_absolute_difference_in_changes_between_members_as_percent_of_their_mean_size": 9.4}}}]}